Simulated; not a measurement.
{"property": "how strain changes a hop's barrier", "host": "fcc Cu", "formula": "Cu", "defect": "Si on a site of Cu paired with a vacancy of Cu", "symbol": "Si_Cu–v_Cu", "method": "Plane-wave PAW DFT, in a supercell of 108 sites with 4×4×4 k-points, Methfessel–Paxton smearing of 0.2 eV and the defect's own symmetry, at 0 K and without vibrations, dispersion or spin–orbit coupling. The starts are the lowest form and the highest saddle of the lowest path for long-range travel that a search with elastic bands had found in r²SCAN, without strain and with an older build. That path keeps the vacancy within 3.6 Å of the guest. PBEsol relaxed the atoms to 0.005 eV/Å without strain, and to 0.01 at each strain of the series. The saddle, to twice those forces, came from a minimum-mode search on 2×2×2 k-points that tested its curvature and order once but not its ends, and was mostly followed by relaxations across that mode and our own Newton steps along it. r²SCAN and RPBE each moved the atoms again, without strain. Each method has its own lattice and elastic constants, and its cutoff's middle is 390 eV in PBEsol, 450 eV in r²SCAN and 390 eV in RPBE. Each relaxed cell was searched for lower electronic states of that symmetry. A strained one starts from the unstrained structure and magnetic order, so another form may come lower under strain. Dipoles come from the stress less the perfect supercell's, averaged over the defect's own symmetry.", "known_error": "This kind missed its check against measurements. The main methods missed five measured migration volumes, all small and four of them in metals, by 93% of their mean size on average, and one in its sign. PBEsol came within 15% on average of ten activation volumes of diffusion in Cu, Ag, Au and Al, but those are mostly the vacancy's formation. Five interstitials' anisotropies at rest in bcc metals came within 4% on average, though four were measured only as one range. No compound or saddle's anisotropy was checked. The k-mesh suits the barrier and the migration volume, in which its error mostly cancels, but is coarse for each state's own relaxation volume and dipole. ", "definitions": "Strain and stress are positive in tension. The conventional cell's a lies along x and its b in the plane of x and y, and tensors are listed as xx, yy, zz, yz, xz and xy. The elastic dipole is minus the formation energy's slope in the strain, with the atoms' chemical potentials fixed. The relaxation volume is that energy's slope in the pressure, where 1 Å³ is 6.24 meV/GPa. It's the crystal's change of volume at a fixed number of sites. An atom's listed neighbours are only its nearest, and may leave out bonds that are over about a tenth longer. So these volumes and the series leave out the new site that a vacancy's atom may take elsewhere, which its formation volume and enthalpy would include. The barrier is the saddle's energy over the lowest form's, which needn't lie beside it, and leaves out the defect's formation. The migration dipole is the saddle's less the mean over the lowest form's orientations, and a positive migration volume means that pressure raises the barrier. Under biaxial strain the crystal is a film on the named plane with a free face, and under uniaxial stress a bar along the named direction with free sides, both by linear elasticity. Slopes are for the printed orientation under each equivalent plane or direction. The series takes at each sign the one that lowers the energy most, as if the defect could turn, and does so for the form and the saddle separately, so it gives the easiest copy of this hop, which needn't be enough for long-range travel. The barrier's slopes hold only while a strain splits the lowest form's orientations by less than kT.", "notes": ["Another saddle on the path lay within 0.15 eV of this one, and could become the highest under strain.", "Another path's top lay within 0.15 eV of this saddle, and could come lower under strain."], "host_crystal": {"space_group": "Fm-3m", "a_b_c_Å": {"PBEsol": [3.563, 3.563, 3.563], "r²SCAN": [3.576, 3.576, 3.576], "RPBE": [3.673, 3.673, 3.673]}, "volume_per_atom_Å3": {"PBEsol": 11.31, "r²SCAN": 11.43, "RPBE": 12.39}, "bulk_modulus_GPa": {"PBEsol": 168, "r²SCAN": 163, "RPBE": 124}, "elastic_constants_in_PBEsol_GPa": {"C11": 210, "C12": 148, "C44": 93}}, "lowest_form": {"structure_in_PBEsol": {"point_group_within_0.04_Å": "mm2", "in_words": "One Si has 11 Cu at 2.47 to 2.52 Å, and lies on a site of Cu, which in the perfect crystal has 12 neighbours at a mean 2.52 Å. A site of Cu, which in the perfect crystal has 12 neighbours at a mean 2.52 Å, is empty, with 11 Cu at 2.46 to 2.51 Å and 1 Si at 2.50 Å from its middle.", "nearest_atoms_Å": ["Si -0.88 -0.88 0.00", "Cu 0.88 -0.87 1.73", "Cu -0.87 0.88 1.73", "Cu 0.88 -0.87 -1.73", "Cu -0.87 0.88 -1.73", "Cu 0.89 2.65 1.76", "Cu 2.65 2.65 0.00", "Cu 2.65 0.89 1.76", "Cu 0.89 2.65 -1.76", "Cu 2.65 0.89 -1.76", "Cu -2.67 0.88 0.00", "Cu -0.88 2.67 0.00", "Cu 2.67 -0.88 0.00", "Cu 0.88 -2.67 0.00", "Cu -2.67 -0.89 1.78", "Cu -2.67 -2.67 0.00", "Cu -0.89 -2.67 1.78", "Cu -2.67 -0.89 -1.78", "Cu -0.89 -2.67 -1.78"]}, "Bader_charges_and_volumes_in_PBEsol": "Si +0.25 e and 13.0 Å³", "elastic_dipole_eV": {"PBEsol": [-3.5, -3.5, -4.3, 0.0, 0.0, 0.3], "r²SCAN": [-3.5, -3.5, -4.3, 0.0, 0.0, 0.4], "RPBE": [-3.0, -3.0, -3.9, 0.0, 0.0, 0.4]}, "relaxation_volume_Å3": {"PBEsol": -3.6, "r²SCAN": -3.7, "RPBE": -4.3}}, "saddle": {"structure_in_PBEsol": {"point_group_within_0.04_Å": "mmm", "in_words": "One Si lies between the sites, with 4 Cu at 2.28 Å. A site of Cu, which in the perfect crystal has 12 neighbours at a mean 2.52 Å, is empty, with 11 Cu at 2.42 to 2.61 Å from its middle. A second has the same distances.", "nearest_atoms_Å": ["Si 0.00 0.00 0.00", "Cu 0.90 -0.90 1.90", "Cu -0.90 0.90 1.90", "Cu 0.90 -0.90 -1.90", "Cu -0.90 0.90 -1.90", "Cu -2.59 0.83 0.00", "Cu -0.83 2.59 0.00", "Cu 2.59 -0.83 0.00", "Cu 0.83 -2.59 0.00", "Cu 2.64 2.64 0.00", "Cu -2.64 -2.64 0.00", "Cu -2.65 -0.90 1.78", "Cu 0.90 2.65 1.78", "Cu 2.65 0.90 1.78", "Cu -0.90 -2.65 1.78", "Cu -2.65 -0.90 -1.78", "Cu 0.90 2.65 -1.78", "Cu 2.65 0.90 -1.78", "Cu -0.90 -2.65 -1.78"]}, "Bader_charges_and_volumes_in_PBEsol": "Si +0.42 e and 14.2 Å³"}, "hop": {"largest_moves_between_its_ends": "Si by (1.8, 1.8, 0.0) Å", "barrier_eV": {"PBEsol": 0.72, "r²SCAN": 0.77, "RPBE": 0.64}, "migration_dipole_eV": {"PBEsol": [0.0, 0.0, 5.5, 0.0, 0.0, 0.8], "r²SCAN": [0.3, 0.3, 5.7, 0.0, 0.0, 1.1], "RPBE": [0.1, 0.1, 4.7, 0.0, 0.0, 1.1]}, "migration_volume_Å3": {"PBEsol": 1.8, "r²SCAN": 2.0, "RPBE": 2.1}, "slopes_of_the_barrier": {"meV_per_%_of_biaxial_strain": {"(1 1 1), (1 1 -1)": {"PBEsol": -14, "r²SCAN": -14, "RPBE": -10}, "(1 -1 -1), (1 -1 1)": {"PBEsol": -33, "r²SCAN": -40, "RPBE": -34}}, "meV_per_%_of_strain_under_uniaxial_stress": {"[1 0 0], [0 1 0]": {"PBEsol": 23, "r²SCAN": 22, "RPBE": 19}, "[0 0 1]": {"PBEsol": -55, "r²SCAN": -54, "RPBE": -46}}}, "classical_rates_with_an_assumed_prefactor_of_1e13_per_s": {"at_400_°C": {"log10_of_hops_per_s": {"PBEsol": 7.6, "r²SCAN": 7.2, "RPBE": 8.2}, "factor_at_1_GPa_of_pressure": {"PBEsol": 0.83, "r²SCAN": 0.8, "RPBE": 0.79}, "range_of_the_methods_in_decades": 1.0}}}, "agreement_of_the_methods": "Each of the defect's volumes and slopes has 3 methods. Of the 7 that aren't close to zero, they agree on every sign, and their range is a median 18% of the largest size.", "series_in_PBEsol": {"hydrostatic_pressure": {"volume_change_%": [-1.5, 0.0, 1.5], "pressure_GPa": [2.62, 0.0, -2.42], "lowest_form": {"mean_distance_from_Si_to_its_11_nearest_Cu_Å": [2.488, 2.501, 2.513], "mean_distance_from_an_empty_site_of_Cu_to_its_neighbours_Å": [2.473, 2.487, 2.503]}, "saddle": {"mean_distance_from_Si_to_its_4_nearest_Cu_Å": [2.273, 2.284, 2.294], "mean_distance_from_an_empty_site_of_Cu_to_its_neighbours_less_any_that_has_left_its_site_Å": [2.511, 2.525, 2.538]}, "barrier_eV": [0.749, 0.721, 0.694]}, "biaxial_strain_on_(1 1 1)_unless_another_is_named": {"strain_%": [-2.0, -1.0, 0.0, 1.0, 2.0], "stress_GPa": [-7.39, -3.45, 0.0, 3.0, 5.59], "volume_change_per_unit_strain": 1.28, "lowest_form": {"plane": ["(1 1 1)", "(1 1 1)", null, "(1 -1 -1)", "(1 -1 -1)"], "mean_distance_from_Si_to_its_11_nearest_Cu_Å": [2.477, 2.489, 2.501, 2.51, 2.52], "mean_distance_from_an_empty_site_of_Cu_to_its_neighbours_Å": [2.462, 2.474, 2.487, 2.501, 2.515]}, "saddle": {"plane": ["(1 1 1)", "(1 1 1)", null, "(1 -1 -1)", "(1 -1 -1)"], "mean_distance_from_Si_to_its_4_nearest_Cu_Å": [2.265, 2.274, 2.284, 2.291, 2.299], "mean_distance_from_an_empty_site_of_Cu_to_its_neighbours_less_any_that_has_left_its_site_Å": [2.499, 2.512, 2.525, 2.536, 2.547]}, "barrier_eV": [0.739, 0.735, 0.721, 0.692, 0.664]}, "uniaxial_stress_along_[1 0 0]_unless_another_is_named": {"strain_%": [-1.0, 0.0, 1.0], "stress_GPa": [-0.84, 0.0, 0.92], "volume_change_per_unit_strain": 0.17, "lowest_form": {"direction": ["[0 0 1]", null, "[1 0 0]"], "mean_distance_from_Si_to_its_11_nearest_Cu_Å": [2.497, 2.501, 2.501], "mean_distance_from_an_empty_site_of_Cu_to_its_neighbours_Å": [2.485, 2.487, 2.489]}, "saddle": {"direction": ["[1 0 0]", null, "[0 0 1]"], "mean_distance_from_Si_to_its_4_nearest_Cu_Å": [2.286, 2.284, 2.292], "mean_distance_from_an_empty_site_of_Cu_to_its_neighbours_less_any_that_has_left_its_site_Å": [2.523, 2.525, 2.526]}, "barrier_eV": [0.704, 0.721, 0.67]}}, "run_times": ["PBEsol relaxation and search for lower states of the perfect supercell, in the DFT code (108 atoms): 77 s on 16 vCPUs (AMD EPYC).", "PBEsol relaxation and search for lower states, in the DFT code (107 atoms): 317 s on 16 vCPUs (AMD EPYC).", "PBEsol relaxations and searches for lower states under strain of the perfect supercell, in the DFT code, 5 runs (108 atoms): 120 to 403 s each on 16 vCPUs (AMD EPYC).", "PBEsol relaxations and searches for lower states under strain, in the DFT code, 3 runs (107 atoms): 491 to 1,572 s each on 16 vCPUs (AMD EPYC).", "PBEsol saddle search, in the DFT code (107 atoms): 364 s on 16 vCPUs (AMD EPYC).", "PBEsol saddle search and search for lower states, in the DFT code (107 atoms): 246 s on 16 vCPUs (AMD EPYC).", "PBEsol saddle searches and searches for lower states under strain, in the DFT code, 3 runs (107 atoms): 479 to 860 s each on 16 vCPUs (AMD EPYC).", "r²SCAN relaxation and search for lower states of the perfect supercell, in the DFT code (108 atoms): 148 s on 16 vCPUs (AMD EPYC).", "r²SCAN relaxation and search for lower states, in the DFT code (107 atoms): 379 s on 16 vCPUs (AMD EPYC).", "r²SCAN saddle search and search for lower states, in the DFT code (107 atoms): 267 s on 16 vCPUs (AMD EPYC).", "RPBE relaxation and search for lower states of the perfect supercell, in the DFT code (108 atoms): 75 s on 16 vCPUs (AMD EPYC).", "RPBE relaxation and search for lower states, in the DFT code (107 atoms): 336 s on 16 vCPUs (AMD EPYC).", "RPBE saddle search and search for lower states, in the DFT code (107 atoms): 223 s on 16 vCPUs (AMD EPYC)."]}